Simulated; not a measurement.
{"formula": "MgF2", "space_group": "P4_2/mnm", "property": "relaxed structure and ground state", "method": {"name": "HSEsol", "program": "dft", "in_general": "The crystal is relaxed with density functional theory in a plane-wave PAW code, using HSEsol, a hybrid of PBEsol with a quarter of exact exchange at short range, with spin. DFT starts from a learned potential's guess (PET-MAD or PET-OMat) where that lies near the starting structure, and from the starting structure too where the guess goes far. A few collinear magnetic orders are tried wherever a moment survives, and the relaxation keeps the starting symmetry unless such an order lowers it. All this is at 0 K, for perfectly ordered crystals, without zero-point energy, spin–orbit coupling, a Hubbard U or long-range dispersion forces. Here r²SCAN relaxes each crystal first and searches its magnetic orders. HSEsol then relaxes it again on a coarser k-mesh, and its energy is corrected to the usual mesh by the change that r²SCAN shows between the two. In HSE06, where we tested it, that leaves an error of about 2 meV per atom in an insulator, and up to 20 in a metal. Where both functionals give a crystal no moments and a gap of over 0.15 eV, and r²SCAN shows that the coarser mesh displaces its structure, that is corrected in the same way.", "caveats": ["HSEsol keeps HSE06's screening length, which HSE06's authors chose partly by its agreement with 13 solids' measured band gaps, and this crystal may have been among them."]}, "structure": {"cell": {"a": 4.595, "c": 3.034}, "sites": [["Mg", "2a", 0, 0, 0], ["F", "4f", 0.3033, 0.3033, 0]], "relaxed_in": "HSEsol", "starting_structure": "a measured one from the Crystallography Open Database", "before_relaxation": {"space_group": "P4_2/mnm", "cell": {"a": 4.625, "c": 3.052}, "sites": [["Mg", "2a", 0, 0, 0], ["F", "4f", 0.303, 0.303, 0]]}}, "values": {"volume_Å3_per_atom": 10.68, "density_g_per_cm3": 3.23, "formation_energy_eV_per_atom": -3.722, "band_gap_eV": 9.43, "least_direct_gap_eV": 9.43, "magnetic_order": "none"}, "measured": ["Measured at an unlisted temperature: a = 4.625 Å and c = 3.052 Å (Baur, Acta Crystallographica, 1956; COD 9007434). The relaxed volume is 1.9% smaller. In the measured cell, the relaxed fractional coordinates put every atom within 0.01 Å of its measured place."], "notes_on_the_results": {"notes": ["Relaxed MgF₂: space group P4_2/mnm, 6 atoms in the primitive cell, 10.68 Å³ per atom, 3.23 g/cm³", "Neighbours: Mg has 6 F (2 at 1.97 and 4 at 1.98 Å) [MgF₆ octahedron, angles 80 to 100°]. F has 3 Mg (1 at 1.97 and 2 at 1.98 Å). The shortest Mg–Mg distance is 3.03 Å.", "Formation energy: −3.722 eV per atom, from hcp Mg (space group P6_3/mmc) and F₂ molecules.", "Magnetism: no moments.", "r²SCAN had relaxed the crystal to 10.85 Å³ per atom.", "Band gap (HSEsol): 9.43 eV, direct, at Γ. On this structure r²SCAN's gap is 8.18 eV, and direct."]}, "run_times": {"this_calculation": ["r²SCAN single point, 4 runs (6 atoms): from 1 s (54 k-points) to 5 s (128 k-points, spin-polarised) on 4 vCPUs (Intel Xeon), summing to 11 s.", "r²SCAN relaxation (6 atoms, 128 k-points, 4 steps): 6 s on 4 vCPUs (Intel Xeon).", "HSEsol relaxation (6 atoms, 54 k-points, 4 steps): 25 s on 16 vCPUs (Intel Xeon).", "r²SCAN single point with band energies, 2 runs (6 atoms, 128 k-points): 2 s (bands at 3 k-points) and 3 s (bands at 108 k-points) on 4 vCPUs (Intel Xeon).", "HSEsol single point with band energies (6 atoms, 108 k-points, bands at 2 k-points): 21 s on 16 vCPUs (Intel Xeon).", "Together these used 14 vCPU-minutes."]}}